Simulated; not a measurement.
{"formula": "IrSb3", "space_group": "Im-3", "property": "the band gap in LAK, TASK, mTASK or HLE17, semilocal stand-ins for a hybrid", "method": {"name": "a meta-GGA made for gaps, starting from the crystal as relaxed in r²SCAN", "program": "VASP 6.6.1", "settings": {"functional": "TASK"}, "run_in": "TASK", "in_general": "Each meta-GGA is self-consistent on the ground state's structure and magnetic order, without spin–orbit coupling. Against measured gaps, our mean signed errors for s–p semiconductors and for insulators over 4.5 eV were: TASK +0.1 and −0.5 eV, mTASK +0.4 and +0.5, LAK −0.2 and −2.4, HLE17 −0.3 and −1.7, and r²SCAN −0.6 and −2.5. All were low for oxides with empty d shells, and TASK averaged −0.7 in oxides and fluorides. VASP gives the levels, and our own scripts find the band edges. Any check in GPAW calls Libxc through a wrapper of our own for LAK and HLE17, and makes some of its PAW files afresh."}, "values": {"band_gap_in_TASK_in_eV": 0.44, "excess_of_the_least_direct_gap_over_the_band_gap_in_TASK_in_eV": 0}, "structure": {"cell": {"a": 9.327}, "sites": [["Ir", "8c", 0.25, 0.25, 0.25], ["Sb", "24g", 0, 0.1534, 0.3397]], "relaxed_in": "r²SCAN", "starting_structure": "a measured one from the Crystallography Open Database"}, "notes_on_the_results": {"notes": ["Band gap in TASK, by VASP, on the structure that r²SCAN gave: 0.44 eV, direct, at Γ.", "Band gap in r²SCAN itself, by our DFT code in the ground state: 0.36 eV, direct, at Γ."]}, "run_times": {"this_calculation": ["VASP, TASK ground state and band-edge search (16 atoms, 4×4×4 k-mesh): 5.8 min on 16 vCPUs (AMD EPYC)."]}}